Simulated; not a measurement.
{"material": "amorphous Si₀.₉Hf₀.₁O₂ on monolayer MoTe₂", "family": "amorphous insulators on monolayer channels", "design": {"channel": "MoTe2", "host": "Si", "guest": "Hf", "share": 0.1, "nitrogen": 0}, "what": "one periodic stack of amorphous Si₀.₉Hf₀.₁O₂ and monolayer MoTe₂, with two interfaces", "formula": "Hf5Mo12H8O108Si47Te24", "method": "A stack is periodic, with one perfect trigonal prismatic sheet of 12 formula units between the two faces of a film of the insulator. The film was melted and quenched alone by the learned potential PET-MAD, with every mass set to 25 u, and four hydrogens on each face, which extra anions balance (two H₂O in an oxide). Restraints kept it within 21 Å, the anions apart, and each hydrogen on an anion near its face. That potential, with D3's dispersion, laid the sheet on the film and set the stack's height. Then r²SCAN+rVV10 relaxed its atoms for up to about eight steps at Γ, and r²SCAN at one other k-point lined up the sheet and the film's middle by the potentials at their atoms. The insulator's edges are medians over 6 cells of the glass alone, which PET-MAD quenched and r²SCAN relaxed. They are from PBE0 with 1/ε∞ of exact exchange, in one snapshot of PET-MAD's zero-point and 300 K vibrations. The sheet is cut from the 2H crystal, as r²SCAN+rVV10 relaxes that. Its edges are the free sheet's in HSE06, each moved as spin–orbit coupling moves r²SCAN's. The code is our DFT code, but for the crystal, the spin–orbit shifts and the glass's ε∞, which are VASP's.", "check_against_measurements": {"summary": "This method failed its check, against 20 barriers for holes by photoemission on MoS₂ and WS₂ of one or more layers. A change of insulator was 1.31 eV off (root mean square), where 0.5 was allowed and predicting no change gives 1.28. The values were 1.0 eV off, and the worst, one each of TiO₂ and ZnO, 2.5 eV. Three changes of channel on silica were 0.95 eV off, against 0.57. Six conduction edges by internal photoemission were from 0.4 eV too low to 1.4 eV too high. These figures are from before hydrogen was tethered to the anions in the melt. The channel's gap, which the barrier for electrons subtracts, is unchecked, as are the density, the permittivity and the bonds.", "properties": {}}, "caveats": ["The barriers rest on the dipoles of the film's faces, which the potential and the assumed amount of hydrogen set, and the standard errors leave that out. The potential feels no long-range field, and nothing keeps a film unpolarised. So a stack's barriers are for the film's middle, between faces whose own can differ by 2 eV. An insulator that is grown on a sheet may meet it quite differently, and its screening of the sheet's gap isn't included.", "A stack has a gap if r²SCAN gives it over 0.3 eV at its one k-point. The others are averaged in, and the mean is unsound if they are the majority.", "By our own rule, a cell is partly crystallised if its cations' strongest Bragg peak is over half a perfect crystal's. Glassy ones have 0.15 to 0.4 of it, and some lie between.", "The hybrid's gaps of these glasses can miss those of real films by about 2 eV either way. Silica's is 9.9 eV against a measured 8.9 (Afanas'ev and Stesmans, 2000).", "The quick quench leaves defects in some films, such as molecules of water, or silicon with under four anions."], "against_photoemission": "This very pair wasn't compared. In the check's SiO₂ on multilayer MoTe₂, the insulator's conduction edge over the channel's valence edge is 0.28 eV below one group's measured value. This design may miss by another amount.", "this_stack": {"electron_barrier_ev": 2.021, "hole_barrier_ev": 5.738, "r2scan_gap_at_one_k_point_ev": 1.532}, "mean_of_all_stacks": {"electron_barrier_ev": 2.294, "hole_barrier_ev": 5.465, "percent_with_a_gap": 100.0}, "partly_crystallised": false, "strongest_bragg_peak_of_the_cations": 0.185, "closest_pair_across_without_hydrogen": {"atoms": "Te–O", "angstrom": 3.17}, "hydrogens_on_no_anion": 0, "quench_ps": 13.8, "structure_from_learned_potential": {"lattice_angstrom": [[12.271, 0.0, 0.0], [-6.135, 10.627, 0.0], [0.0, 0.0, 29.225]], "sites_fractional": [["Mo", 0.1645, 0.6755, 0.0659], ["Te", 0.8315, 0.3421, 0.0046], ["Te", 0.8312, 0.3436, 0.1275], ["Mo", 0.3319, 0.0102, 0.0657], ["Te", 0.9976, 0.6758, 0.0042], ["Te", 0.9967, 0.6757, 0.1265], ["Mo", 0.165, 0.1761, 0.0667], ["Te", 0.8299, 0.8429, 0.006], ["Te", 0.8322, 0.8429, 0.1279], ["Mo", 0.3314, 0.5096, 0.0671], ["Te", 0.9982, 0.1761, 0.0051], ["Te", 0.9984, 0.1769, 0.128], ["Mo", 0.4977, 0.8424, 0.0664], ["Te", 0.1658, 0.5084, 0.005], ["Te", 0.1641, 0.5104, 0.1282], ["Mo", 0.4982, 0.3426, 0.0666], ["Te", 0.165, 0.0105, 0.0045], ["Te", 0.1652, 0.0088, 0.1275], ["Mo", 0.664, 0.6756, 0.0672], ["Te", 0.3313, 0.3425, 0.0056], ["Te", 0.3317, 0.3425, 0.1282], ["Mo", 0.8312, 0.01, 0.0667], ["Te", 0.4977, 0.6754, 0.0055], ["Te", 0.4977, 0.6764, 0.1285], ["Mo", 0.664, 0.1761, 0.0662], ["Te", 0.3318, 0.8425, 0.0046], ["Te", 0.3301, 0.8428, 0.1273], ["Mo", 0.8303, 0.5091, 0.0657], ["Te", 0.4986, 0.1771, 0.0042], ["Te", 0.4975, 0.1755, 0.1276], ["Mo", 0.9984, 0.8433, 0.0659], ["Te", 0.6633, 0.5097, 0.0047], ["Te", 0.6652, 0.5089, 0.128], ["Mo", 0.9985, 0.3435, 0.0665], ["Te", 0.6642, 0.0093, 0.005], ["Te", 0.6641, 0.0087, 0.1273], ["O", 0.4257, 0.9336, 0.5329], ["O", 0.5794, 0.6506, 0.8919], ["O", 0.315, 0.1406, 0.3944], ["O", 0.7004, 0.9986, 0.8131], ["Si", 0.1044, 0.0236, 0.67], ["O", 0.0843, 0.6687, 0.2268], ["O", 0.6383, 0.1153, 0.8728], ["O", 0.6637, 0.8829, 0.3767], ["Si", 0.9756, 0.4563, 0.6638], ["O", 0.0565, 0.9348, 0.4482], ["O", 0.431, 0.6706, 0.3667], ["O", 0.487, 0.8483, 0.4645], ["Si", 0.2492, 0.2265, 0.5144], ["Si", 0.7962, 0.0666, 0.5852], ["O", 0.7383, 0.3975, 0.4732], ["O", 0.4697, 0.0719, 0.3662], ["Si", 0.1389, 0.5374, 0.8461], ["O", 0.0034, 0.7001, 0.4649], ["Si", 0.5297, 0.8366, 0.732], ["Si", 0.6776, 0.3725, 0.423], ["Si", 0.0461, 0.6048, 0.4859], ["O", 0.6178, 0.4914, 0.2649], ["Si", 0.7574, 0.2898, 0.6064], ["O", 0.6747, 0.9059, 0.8948], ["Si", 0.5221, 0.7451, 0.4834], ["O", 0.5652, 0.6794, 0.6062], ["Si", 0.4142, 0.5954, 0.609], ["O", 0.521, 0.1777, 0.7118], ["O", 0.0233, 0.9988, 0.7158], ["Si", 0.1667, 0.7459, 0.3542], ["O", 0.5771, 0.7076, 0.4405], ["O", 0.3453, 0.4964, 0.9128], ["Si", 0.7469, 0.9077, 0.7893], ["O", 0.3471, 0.3663, 0.4942], ["O", 0.6605, 0.3956, 0.3255], ["O", 0.6194, 0.7937, 0.5256], ["O", 0.0654, 0.6494, 0.3177], ["O", 0.8612, 0.5251, 0.2637], ["O", 0.9145, 0.0383, 0.3628], ["O", 0.2736, 0.8025, 0.6839], ["Si", 0.2942, 0.1709, 0.3418], ["O", 0.2741, 0.8427, 0.8069], ["O", 0.7412, 0.3121, 0.392], ["Si", 0.0968, 0.0235, 0.4923], ["O", 0.1479, 0.4106, 0.8403], ["O", 0.0543, 0.2563, 0.4002], ["Si", 0.9431, 0.9427, 0.5841], ["Si", 0.0078, 0.7963, 0.4264], ["O", 0.2482, 0.2364, 0.5691], ["Si", 0.2793, 0.5845, 0.3773], ["Si", 0.2748, 0.9133, 0.6535], ["O", 0.6773, 0.9307, 0.6], ["O", 0.1177, 0.201, 0.7721], ["O", 0.5339, 0.0981, 0.7936], ["O", 0.974, 0.5222, 0.7137], ["Si", 0.7552, 0.6376, 0.3786], ["O", 0.4865, 0.0221, 0.2817], ["O", 0.4305, 0.2677, 0.6469], ["Si", 0.3215, 0.4749, 0.5166], ["O", 0.3495, 0.6833, 0.6031], ["Si", 0.8832, 0.2427, 0.7266], ["Si", 0.0543, 0.3953, 0.315], ["Si", 0.449, 0.2782, 0.8611], ["O", 0.4731, 0.8827, 0.8577], ["O", 0.6547, 0.1444, 0.2178], ["Si", 0.4845, 0.9738, 0.4823], ["O", 0.8247, 0.8106, 0.9006], ["O", 0.1028, 0.8075, 0.3855], ["O", 0.9438, 0.3153, 0.679], ["O", 0.4325, 0.1396, 0.8771], ["O", 0.0127, 0.9488, 0.5361], ["O", 0.0599, 0.5571, 0.8052], ["O", 0.8623, 0.4243, 0.6277], ["O", 0.9433, 0.5053, 0.5223], ["O", 0.642, 0.6616, 0.3641], ["O", 0.7918, 0.0747, 0.5303], ["Si", 0.047, 0.4938, 0.7553], ["Si", 0.041, 0.1763, 0.3548], ["O", 0.4436, 0.7782, 0.778], ["Si", 0.8247, 0.3727, 0.5073], ["O", 0.9674, 0.343, 0.7659], ["O", 0.5422, 0.9733, 0.7221], ["O", 0.2996, 0.0655, 0.3095], ["O", 0.1754, 0.6873, 0.5139], ["O", 0.6993, 0.5073, 0.4066], ["O", 0.5325, 0.2632, 0.4279], ["O", 0.2881, 0.8529, 0.326], ["O", 0.2262, 0.6808, 0.3855], ["O", 0.1897, 0.5403, 0.7369], ["Si", 0.786, 0.0194, 0.3869], ["O", 0.0376, 0.4573, 0.268], ["O", 0.488, 0.4015, 0.8933], ["Hf", 0.0907, 0.3802, 0.4502], ["O", 0.2014, 0.9736, 0.6796], ["O", 0.9339, 0.3726, 0.346], ["O", 0.2818, 0.6579, 0.8467], ["O", 0.6714, 0.8596, 0.7416], ["Si", 0.7876, 0.2619, 0.3503], ["O", 0.9018, 0.1228, 0.7262], ["O", 0.0348, 0.2549, 0.31], ["O", 0.159, 0.1585, 0.3418], ["O", 0.4075, 0.3066, 0.3205], ["O", 0.7445, 0.303, 0.5519], ["O", 0.8039, 0.8173, 0.5805], ["Hf", 0.2722, 0.6415, 0.6811], ["O", 0.6283, 0.0918, 0.4784], ["Si", 0.7718, 0.1198, 0.4817], ["O", 0.46, 0.7365, 0.6922], ["O", 0.7918, 0.1783, 0.6113], ["O", 0.1711, 0.1744, 0.6604], ["O", 0.4033, 0.0163, 0.4504], ["O", 0.6249, 0.2456, 0.6299], ["O", 0.0728, 0.5276, 0.8955], ["Si", 0.4312, 0.1229, 0.4121], ["Si", 0.3843, 0.0013, 0.3213], ["Si", 0.9934, 0.0812, 0.7511], ["O", 0.8989, 0.9792, 0.7887], ["Si", 0.4594, 0.5151, 0.8786], ["Si", 0.5535, 0.1624, 0.844], ["O", 0.1942, 0.4931, 0.335], ["O", 0.3685, 0.4841, 0.5701], ["O", 0.2178, 0.8477, 0.6039], ["Si", 0.3679, 0.7912, 0.8207], ["Si", 0.6233, 0.9774, 0.8604], ["Si", 0.5746, 0.7326, 0.3862], ["O", 0.1727, 0.4188, 0.5116], ["Si", 0.586, 0.1128, 0.741], ["O", 0.8673, 0.7499, 0.4074], ["O", 0.925, 0.0636, 0.594], ["O", 0.339, 0.7621, 0.2388], ["O", 0.804, 0.0484, 0.442], ["Si", 0.5999, 0.1611, 0.2662], ["O", 0.737, 0.1999, 0.7354], ["O", 0.2516, 0.0965, 0.5021], ["O", 0.7174, 0.2291, 0.3007], ["Hf", 0.2431, 0.3425, 0.8107], ["O", 0.4122, 0.495, 0.8259], ["O", 0.4117, 0.0352, 0.6412], ["Hf", 0.2917, 0.7822, 0.5623], ["O", 0.5816, 0.3076, 0.8337], ["Si", 0.6656, 0.8031, 0.5784], ["Si", 0.6938, 0.7878, 0.878], ["Si", 0.7488, 0.5218, 0.2938], ["O", 0.3473, 0.4992, 0.652], ["O", 0.0217, 0.9384, 0.6271], ["O", 0.8688, 0.2763, 0.4808], ["O", 0.1055, 0.1646, 0.4899], ["O", 0.5292, 0.2429, 0.2593], ["O", 0.8157, 0.6372, 0.3289], ["O", 0.7023, 0.7874, 0.8229], ["Si", 0.494, 0.1812, 0.6574], ["Hf", 0.3068, 0.314, 0.6288], ["O", 0.1133, 0.5404, 0.6425], ["Si", 0.5375, 0.3532, 0.2924], ["O", 0.3962, 0.6202, 0.5008], ["O", 0.2541, 0.4961, 0.4211], ["O", 0.7635, 0.126, 0.3652], ["O", 0.0453, 0.512, 0.4464], ["O", 0.3163, 0.2466, 0.8378], ["Si", 0.0124, 0.5765, 0.2691], ["H", 0.1762, 0.7066, 0.2275], ["H", 0.7445, 0.1796, 0.2177], ["H", 0.3976, 0.8497, 0.2327], ["H", 0.3401, 0.7595, 0.2718], ["H", 0.3089, 0.9208, 0.7904], ["H", 0.8636, 0.7706, 0.8846], ["H", 0.0541, 0.5932, 0.9021], ["H", 0.3148, 0.5536, 0.9068]]}, "structure_after_r2scan": {"lattice_angstrom": [[12.271, 0.0, 0.0], [-6.135, 10.627, 0.0], [0.0, 0.0, 29.225]], "sites_fractional": [["Mo", 0.1249, 0.6437, 0.0657], ["Te", 0.7946, 0.3128, 0.0052], ["Te", 0.7957, 0.3146, 0.1259], ["Mo", 0.2944, 0.9825, 0.0658], ["Te", 0.9605, 0.6473, 0.004], ["Te", 0.9599, 0.6459, 0.1276], ["Mo", 0.1256, 0.1441, 0.0668], ["Te", 0.793, 0.8138, 0.007], ["Te", 0.7949, 0.8138, 0.1278], ["Mo", 0.2944, 0.4809, 0.0668], ["Te", 0.9612, 0.1459, 0.0045], ["Te", 0.9612, 0.1472, 0.1286], ["Mo", 0.4619, 0.8121, 0.0658], ["Te", 0.1292, 0.479, 0.0044], ["Te", 0.1278, 0.4805, 0.1284], ["Mo", 0.4635, 0.3131, 0.0667], ["Te", 0.1272, 0.9804, 0.0042], ["Te", 0.1282, 0.9794, 0.1283], ["Mo", 0.6253, 0.6443, 0.0672], ["Te", 0.2943, 0.3118, 0.0061], ["Te", 0.2948, 0.3126, 0.1277], ["Mo", 0.7941, 0.9826, 0.0669], ["Te", 0.4608, 0.6453, 0.0048], ["Te", 0.4603, 0.6467, 0.1286], ["Mo", 0.6251, 0.1441, 0.0663], ["Te", 0.2939, 0.8131, 0.0047], ["Te", 0.2933, 0.8131, 0.126], ["Mo", 0.7939, 0.4823, 0.0657], ["Te", 0.4618, 0.1475, 0.0042], ["Te", 0.4606, 0.1456, 0.1283], ["Mo", 0.9631, 0.8137, 0.0664], ["Te", 0.627, 0.4807, 0.0045], ["Te", 0.6284, 0.4796, 0.1286], ["Mo", 0.9645, 0.3135, 0.0661], ["Te", 0.6275, 0.9801, 0.0045], ["Te", 0.6253, 0.9775, 0.1278], ["O", 0.4365, 0.94, 0.5339], ["O", 0.5574, 0.6555, 0.8867], ["O", 0.324, 0.1488, 0.3968], ["O", 0.707, 0.0016, 0.8086], ["Si", 0.1147, 0.0358, 0.6726], ["O", 0.0951, 0.6794, 0.229], ["O", 0.6569, 0.1263, 0.868], ["O", 0.6724, 0.8885, 0.3781], ["Si", 0.9869, 0.4646, 0.6628], ["O", 0.0621, 0.9371, 0.4515], ["O", 0.4391, 0.6763, 0.3687], ["O", 0.4935, 0.8526, 0.4652], ["Si", 0.2561, 0.2318, 0.516], ["Si", 0.801, 0.0721, 0.5868], ["O", 0.7521, 0.4071, 0.4739], ["O", 0.479, 0.0803, 0.3684], ["Si", 0.142, 0.5595, 0.8448], ["O", 0.0077, 0.7017, 0.4662], ["Si", 0.5425, 0.8447, 0.7282], ["Si", 0.687, 0.379, 0.4242], ["Si", 0.0557, 0.6099, 0.4862], ["O", 0.6276, 0.4962, 0.2669], ["Si", 0.7652, 0.2964, 0.6062], ["O", 0.6802, 0.9106, 0.8906], ["Si", 0.5298, 0.7504, 0.4845], ["O", 0.5727, 0.6834, 0.6065], ["Si", 0.4216, 0.6032, 0.6099], ["O", 0.5324, 0.1847, 0.7093], ["O", 0.0472, 0.016, 0.7211], ["Si", 0.1752, 0.7514, 0.356], ["O", 0.5866, 0.7137, 0.4419], ["O", 0.3273, 0.4501, 0.8989], ["Si", 0.7527, 0.9084, 0.787], ["O", 0.3542, 0.3711, 0.4955], ["O", 0.6717, 0.4008, 0.3273], ["O", 0.6272, 0.8006, 0.5266], ["O", 0.0743, 0.6543, 0.3199], ["O", 0.8717, 0.5311, 0.2657], ["O", 0.9235, 0.044, 0.364], ["O", 0.2855, 0.8157, 0.6813], ["Si", 0.3042, 0.1782, 0.3437], ["O", 0.2874, 0.8584, 0.7987], ["O", 0.75, 0.3178, 0.3936], ["Si", 0.1044, 0.028, 0.4949], ["O", 0.1431, 0.4288, 0.841], ["O", 0.0628, 0.2609, 0.4018], ["Si", 0.9504, 0.9507, 0.587], ["Si", 0.0145, 0.8002, 0.4282], ["O", 0.2538, 0.2424, 0.5706], ["Si", 0.2873, 0.59, 0.3789], ["Si", 0.2852, 0.926, 0.6513], ["O", 0.6827, 0.9355, 0.6013], ["O", 0.1226, 0.2092, 0.7814], ["O", 0.5469, 0.102, 0.7898], ["O", 0.9779, 0.529, 0.7116], ["Si", 0.7631, 0.6431, 0.3797], ["O", 0.495, 0.0259, 0.2846], ["O", 0.4358, 0.2764, 0.6471], ["Si", 0.329, 0.4799, 0.518], ["O", 0.3592, 0.6919, 0.6015], ["Si", 0.8982, 0.2535, 0.7257], ["Si", 0.0625, 0.4014, 0.3162], ["Si", 0.4652, 0.2846, 0.8586], ["O", 0.4819, 0.8964, 0.8527], ["O", 0.6552, 0.1358, 0.2198], ["Si", 0.4932, 0.9794, 0.4828], ["O", 0.808, 0.792, 0.8994], ["O", 0.111, 0.8125, 0.3879], ["O", 0.962, 0.3258, 0.6781], ["O", 0.4533, 0.1486, 0.8753], ["O", 0.0243, 0.9569, 0.54], ["O", 0.0602, 0.5735, 0.8032], ["O", 0.8727, 0.4297, 0.6269], ["O", 0.9564, 0.5091, 0.5233], ["O", 0.6499, 0.667, 0.3653], ["O", 0.7978, 0.0813, 0.5318], ["Si", 0.0518, 0.507, 0.7547], ["Si", 0.0499, 0.1824, 0.3558], ["O", 0.4549, 0.7883, 0.7738], ["Si", 0.8366, 0.3783, 0.5074], ["O", 0.9756, 0.3562, 0.7651], ["O", 0.5575, 0.982, 0.7171], ["O", 0.3077, 0.071, 0.3121], ["O", 0.1865, 0.6957, 0.5132], ["O", 0.7062, 0.5129, 0.408], ["O", 0.5422, 0.2698, 0.4307], ["O", 0.2974, 0.8597, 0.329], ["O", 0.2343, 0.686, 0.3877], ["O", 0.1955, 0.5585, 0.7364], ["Si", 0.7952, 0.0247, 0.3883], ["O", 0.0479, 0.4647, 0.2697], ["O", 0.5188, 0.4204, 0.885], ["Hf", 0.0993, 0.3849, 0.4512], ["O", 0.2157, 0.9891, 0.6781], ["O", 0.942, 0.3777, 0.3476], ["O", 0.2873, 0.6737, 0.841], ["O", 0.6829, 0.8643, 0.7378], ["Si", 0.7954, 0.267, 0.3514], ["O", 0.921, 0.1361, 0.7278], ["O", 0.0429, 0.2608, 0.3115], ["O", 0.1692, 0.1665, 0.3434], ["O", 0.4188, 0.3129, 0.3228], ["O", 0.7557, 0.3062, 0.5514], ["O", 0.8118, 0.8249, 0.5819], ["Hf", 0.2811, 0.6528, 0.6811], ["O", 0.6372, 0.0966, 0.4782], ["Si", 0.7804, 0.1242, 0.4824], ["O", 0.4704, 0.7449, 0.6882], ["O", 0.7937, 0.1817, 0.6135], ["O", 0.1763, 0.1856, 0.6613], ["O", 0.4106, 0.0224, 0.4522], ["O", 0.632, 0.2606, 0.6273], ["O", 0.0828, 0.5615, 0.8942], ["Si", 0.4399, 0.1304, 0.4141], ["Si", 0.3935, 0.0078, 0.3235], ["Si", 0.0063, 0.0917, 0.7559], ["O", 0.9045, 0.9806, 0.7889], ["Si", 0.4645, 0.5132, 0.8708], ["Si", 0.5685, 0.1694, 0.84], ["O", 0.2018, 0.4973, 0.3373], ["O", 0.3752, 0.4891, 0.5716], ["O", 0.2248, 0.8587, 0.602], ["Si", 0.3778, 0.8053, 0.8155], ["Si", 0.633, 0.9852, 0.8565], ["Si", 0.583, 0.7382, 0.3874], ["O", 0.1801, 0.4236, 0.5129], ["Si", 0.5996, 0.1197, 0.7375], ["O", 0.8746, 0.7553, 0.409], ["O", 0.931, 0.0712, 0.5954], ["O", 0.3446, 0.7591, 0.2404], ["O", 0.8129, 0.0505, 0.4439], ["Si", 0.6078, 0.1629, 0.2673], ["O", 0.7503, 0.2085, 0.7313], ["O", 0.2595, 0.1022, 0.5039], ["O", 0.7252, 0.2323, 0.3023], ["Hf", 0.2387, 0.3439, 0.8248], ["O", 0.4123, 0.4905, 0.8182], ["O", 0.4216, 0.0469, 0.6379], ["Hf", 0.2996, 0.7896, 0.5624], ["O", 0.5912, 0.3107, 0.8271], ["Si", 0.6728, 0.8089, 0.5795], ["Si", 0.6869, 0.7855, 0.875], ["Si", 0.7589, 0.5269, 0.2951], ["O", 0.352, 0.5083, 0.6529], ["O", 0.0237, 0.9466, 0.6318], ["O", 0.8785, 0.2807, 0.4808], ["O", 0.1119, 0.1685, 0.4918], ["O", 0.5386, 0.2468, 0.2618], ["O", 0.8244, 0.6423, 0.3305], ["O", 0.701, 0.7862, 0.8198], ["Si", 0.5027, 0.1916, 0.6557], ["Hf", 0.3126, 0.3233, 0.6298], ["O", 0.1245, 0.5523, 0.6414], ["Si", 0.5482, 0.3582, 0.294], ["O", 0.4049, 0.625, 0.5021], ["O", 0.2627, 0.5016, 0.4229], ["O", 0.7725, 0.1326, 0.3682], ["O", 0.0545, 0.5171, 0.4467], ["O", 0.3244, 0.2487, 0.8437], ["Si", 0.0237, 0.5845, 0.2703], ["H", 0.1867, 0.7135, 0.2286], ["H", 0.7271, 0.2038, 0.2047], ["H", 0.4014, 0.8296, 0.2216], ["H", 0.3633, 0.7918, 0.2713], ["H", 0.3244, 0.9388, 0.7839], ["H", 0.8333, 0.7335, 0.8892], ["H", 0.0848, 0.6367, 0.9045], ["H", 0.2971, 0.5062, 0.908]]}, "definitions": "The barrier for holes is the channel's valence edge less the insulator's, and that for electrons is the insulator's conduction edge less the channel's. By our own rule, the glass's valence edge passes over one filled level for every 20 anions, which in oxides usually puts it 0.2 to 0.7 eV under the highest, and with nitrogen can put it further. Its conduction edge passes over up to as many empty levels that are spread over fewer than ten atoms.", "run_times": ["r²SCAN and HSE06 on the channel in our DFT code, 2 runs (3 to 12 atoms): 17 to 235 s each on 16 vCPUs (AMD EPYC, Intel Xeon).", "melt, quench and vibrations of the glass with PET-MAD, 6 runs (114 atoms): 2,569 to 2,647 s each on 4 vCPUs (AMD EPYC).", "r²SCAN relaxation of the glass in our DFT code, 6 runs (114 atoms): 123 to 323 s each on 16 vCPUs (AMD EPYC, Intel Xeon).", "levels of the glass in our DFT code, once with HSE06 and twice with dielectric-dependent PBE0, 6 runs (114 atoms): 223 to 369 s each on 16 vCPUs (AMD EPYC, Intel Xeon).", "melt and quench of the film with PET-MAD, 16 runs (168 atoms): 1,228 to 3,355 s each on 4 vCPUs (AMD EPYC, Intel Xeon).", "relaxation of the sheet on the film with PET-MAD and D3, 16 runs (204 atoms): 530 to 1,029 s each on 4 vCPUs (AMD EPYC, Intel Xeon).", "r²SCAN+rVV10 relaxation of the stack in our DFT code, 16 runs (204 atoms): 97 to 325 s each on 16 vCPUs (AMD EPYC, Intel Xeon)."]}